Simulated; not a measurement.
{"property": "hyperfine couplings of a paramagnetic defect, as ESR and ENDOR would see them", "host": "bulk hexagonal BN", "formula": "BN", "defect": "Al on a site of B next to Be on a site of B", "symbol": "Al_B–Be_B", "charge": 1, "spin_S": "1", "method": "Every coupling is calculated by DFT, and not measured, in the plane-wave PAW program VASP 6.6.1 (a patched build), with the tensors as in Szász, Hornos, Marsman and Gali (Phys. Rev. B 88, 075202). Each is under its method's name: the screened hybrid HSE06; DD-PBE0, an unscreened hybrid with a share of 1/ε∞ = 0.262 of exact exchange (with ε∞ from r²SCAN in our DFT code); the meta-GGA r²SCAN; or the GGA PBEsol. With less exact exchange a trapped carrier tends to spread further. The cell has 168 sites, on the measured lattice (Wyckoff, Crystal Structures, volume 1, 1963), with the Γ point alone, a cutoff of 400 eV and the PAW files Al_GW, B, Be_sv and N. The starting structure and the spin came from an earlier search over sites, shapes and spins, in r²SCAN and HSE06 in our DFT code. HSE06 relaxed it at that spin, aiming at forces under 0.05 eV/Å. Each method was then made self-consistent at that one structure and spin, from HSE06's orbitals. The contact term includes VASP's perturbative term for the core's polarisation at B and N, which VASP finds with a GGA's potential in every method. It leaves out the frozen core's polarisation at Al. No zero-field splitting is given, since this method can't give one for spins on heavier atoms or on separate anions. The calculation is scalar-relativistic, with no spin–orbit coupling, and so has no g shift and no orbital term. It has no vibrations either. Nuclear spins, moments and abundances are from EasySpin's table, after Stone (IAEA INDC(NDS)-0658 and 0650).", "lab_check": "For nuclei other than transition-metal guests' own, the method passed its check against 73 measured couplings of 45 centres: HSE06's median error in a coupling's size was 7%, with 65 within 30%. DD-PBE0's was 7%, r²SCAN's 10% and PBEsol's 19%. HSE06's median error in 16 measured quadrupole couplings' sizes was 8%, and 58 of 71 centres had the point group of their source's model. Signs weren't checked, and many of the measured values were read from abstracts or from others' tables. Another 8 measured centres have no finished calculation.", "known_error": "In tests in HSE06 on a few centres, the largest coupling of the atom with the most spin changed by up to 7% in a cell twice as large (5 centres, in SiC, AlN, Si₃N₄ and HfO₂), by up to 3% with a higher cutoff and finer grids (9 centres), and by under 1% when relaxed further (10). In the first two of those tests, weaker couplings changed by up to 11% and 6%. All of those were at the Γ point. For five more centres in smaller cells of InGaZnO₄, In₂O₃ and ZnO, three of them at a mean-value point, the higher cutoff and finer grids changed none by over 4%. In narrower gaps the spin reaches further, and the errors are larger: for Se⁺ in Si, in PBEsol, 512 sites on a mesh changed the nearest Si's coupling by about 20%, and a weaker one by over a factor of two. Each PAW file was tested on a few small radicals or free ions, against all-electron X2C in PySCF in the same functional, with the coupling's operator by our own code. Each isotope below has VASP's error in a for the worst test with s-like spin, and for the worst with pure p or d spin, whose a comes from polarisation alone, where there was such a test. Those errors are percentages of the all-electron HSE06 value, and a positive one lies on the side away from zero. With p or d spin, much of r²SCAN's and PBEsol's difference from HSE06 in a is this error in the core's treatment, so b and the atoms' spins compare the functionals more fairly. The field gradients weren't tested in that way. Quadrupole couplings of B, Zn, Ga, Ge and In may be somewhat off. Searching 61 defects again, with three times the random moves, found a lower state at 7 of their 183 stable charges (4%).", "definitions": "Couplings are for H = S·A·I, with the state's whole spin S, and include the sign of the isotope's magnetic moment. The isotropic part a is the contact term. The axial part b is half of the dipolar principal value of largest size, so an axial tensor has a + 2b along its axis and a − b across it. At g = 2, 28.0 MHz splits a line by 1 mT. Vzz is the electric field gradient's principal value of largest size, and η is |Vxx − Vyy|/|Vzz|. In the methods other than HSE06, b and Vzz are from the principal values whose axes lie nearest to HSE06's. An atom's spin is the net spin, in electrons, of all the space that is nearer to it than to any other atom, so a vacancy's is shared among its neighbours. The parts by angular momentum are those within its PAW sphere, which misses much of a diffuse orbital and can take in some of a neighbour's. Places are in Å from the defect's middle. They and the axes are in the Cartesian frame of the primitive cell below. A small v is a vacancy.", "notes": ["The quadrupole coupling of Al may be somewhat too small, through its PAW file.", "The quadrupole coupling of Be may be somewhat too large, through its PAW file.", "In r²SCAN the a of Be is a little rough. "], "structure_in_HSE06": {"in_words": "One Be lies 0.32 Å from a 3-fold site of B, with 3 N at 1.55 to 1.58 Å. One Al lies between the sites, with 4 N at 1.77 to 2.01 Å. A 3-fold site of B is empty, 2.54 Å from the Be and 1.04 Å from the Al. Those two atoms are 2.86 Å apart.", "atoms_as_element_x_y_z_spin": ["Be 1.68 0.01 0.56 0.00", "Al -0.84 0.01 -0.80 0.00", "N 3.00 -0.78 0.40 0.13", "N 0.49 -0.88 0.02 0.70", "N 1.65 1.57 0.33 0.44", "N -2.21 -0.81 -0.04 0.08", "N -0.82 1.63 -0.07 0.21", "N -0.84 -0.01 -2.81 0.00"]}, "spin_on_all_atoms_by_element": {"HSE06": {"Al": 0.0, "B": -0.06, "Be": 0.0, "N": 2.06}, "DD-PBE0": {"Al": 0.0, "B": -0.06, "Be": 0.0, "N": 2.06}, "r²SCAN": {"Al": 0.0, "B": -0.06, "Be": 0.0, "N": 2.06}, "PBEsol": {"Al": 0.01, "B": 0.03, "Be": 0.01, "N": 1.96}}, "isotopes": {"²⁷Al": {"I": "5/2", "γ/2π_MHz/T": 11.103, "Q_barn": 0.1466, "natural_abundance_percent": 100.0, "tests_on_radicals": {"with s-like spin": {"all_electron_a_in_HSE06_MHz": 640, "VASP's_error_percent": {"HSE06": -1, "r²SCAN": -5, "PBEsol": 0}}, "with pure p spin": {"all_electron_a_in_HSE06_MHz": -118, "VASP's_error_percent": {"HSE06": 4, "r²SCAN": 11, "PBEsol": -4}}, "VASP's_error_in_b_in_HSE06_percent": 0}}, "⁹Be": {"I": "3/2", "γ/2π_MHz/T": -5.983, "Q_barn": 0.0529, "natural_abundance_percent": 100.0, "tests_on_radicals": {"with s-like spin": {"all_electron_a_in_HSE06_MHz": -180, "VASP's_error_percent": {"HSE06": 0, "r²SCAN": -8, "PBEsol": 1}}, "VASP's_error_in_b_in_HSE06_percent": -4}}, "¹⁴N": {"I": "1", "γ/2π_MHz/T": 3.078, "Q_barn": 0.02044, "natural_abundance_percent": 99.632, "tests_on_radicals": {"with s-like spin": {"all_electron_a_in_HSE06_MHz": 127, "VASP's_error_percent": {"HSE06": 2, "r²SCAN": 13, "PBEsol": 5}}, "with pure p spin": {"all_electron_a_in_HSE06_MHz": 26.2, "VASP's_error_percent": {"HSE06": 6, "r²SCAN": 67, "PBEsol": 22}}, "VASP's_error_in_b_in_HSE06_percent": 3}}, "¹¹B": {"I": "3/2", "γ/2π_MHz/T": 13.663, "Q_barn": 0.04059, "natural_abundance_percent": 80.1, "tests_on_radicals": {"with s-like spin": {"all_electron_a_in_HSE06_MHz": 375, "VASP's_error_percent": {"HSE06": 1, "r²SCAN": 2, "PBEsol": 4}}, "with pure p spin": {"all_electron_a_in_HSE06_MHz": -22.0, "VASP's_error_percent": {"HSE06": 99, "r²SCAN": -81, "PBEsol": 5}}, "VASP's_error_in_b_in_HSE06_percent": 2}}}, "about_the_shells": "No symmetry was imposed on the runs. The approximate point group has those of the crystal's operations that keep the nearby atoms within 0.07 Å (0.2 Å in a flexible network, if its bonds match), and the main spins and their couplings within 15%, in HSE06 or on a mesh if one was run. Spins and tensors are averaged over it, since the supercell and its k-point often have less symmetry than the defect. Where they split like nuclei by more than that, the group found is too low. A shell is the nuclei of one element that lie about as far from the defect's middle and whose principal values match within about 5% of the largest, by symmetry or by chance. Its values are their mean, and its place, neighbours and axis are those of one of them. Only the defect's own atoms, those with the most spin and the most strongly coupled are given, and none that lies nearly as close to the defect's image in the next cell. The values are for one frozen structure, whose spin can be gathered on fewer atoms than ESR finds. A real centre that hops or tunnels between like distortions shows their average, and one on another of the host's sites may differ.", "approximate_point_group": "C1", "shells": [{"nucleus": "²⁷Al", "count": 1, "role": "the defect's own", "place_Å": "-0.84 0.01 -0.80", "from_the_nearest_atom_with_the_most_spin_Å": 1.79, "neighbours": "4 N at 1.77 to 2.01 Å", "spin_on_each_atom": {"HSE06": 0.004, "DD-PBE0": 0.004, "r²SCAN": 0.003, "PBEsol": 0.008}, "spin_in_its_sphere_in_HSE06": {"s": -0.005, "p": -0.002, "d": 0.012}, "isotropic_a_MHz": {"HSE06": -23.5, "DD-PBE0": -23.6, "r²SCAN": -22.7, "PBEsol": -18.0}, "axial_b_MHz": {"HSE06": 1.94, "DD-PBE0": 1.96, "r²SCAN": 1.76, "PBEsol": 1.71}, "principal_values_in_HSE06_MHz": [-25.9, -25.0, -19.6], "axis_of_b_in_HSE06": "0.73 -0.37 0.57", "quadrupole_coupling_eQVzz/h_MHz": {"HSE06": 8.84, "DD-PBE0": 8.87, "r²SCAN": 8.64, "PBEsol": 8.95}, "η_in_HSE06": 0.87}, {"nucleus": "⁹Be", "count": 1, "role": "the defect's own", "place_Å": "1.68 0.01 0.56", "from_the_nearest_atom_with_the_most_spin_Å": 1.58, "neighbours": "3 N at 1.55 to 1.58 Å", "spin_on_each_atom": {"HSE06": 0.001, "DD-PBE0": 0.001, "r²SCAN": -0.002, "PBEsol": 0.009}, "spin_in_its_sphere_in_HSE06": {"s": -0.007, "p": -0.005}, "isotropic_a_MHz": {"HSE06": 4.53, "DD-PBE0": 4.6, "r²SCAN": 4.58, "PBEsol": 3.05}, "axial_b_MHz": {"HSE06": -0.77, "DD-PBE0": -0.78, "r²SCAN": -0.69, "PBEsol": -0.58}, "principal_values_in_HSE06_MHz": [5.88, 4.72, 3.0], "axis_of_b_in_HSE06": "0.61 0.71 0.36", "quadrupole_coupling_eQVzz/h_MHz": {"HSE06": 2.2, "DD-PBE0": 2.2, "r²SCAN": 2.1, "PBEsol": 2.14}, "η_in_HSE06": 0.33}, {"nucleus": "¹⁴N", "count": 1, "role": "the one with the most spin in HSE06", "place_Å": "0.49 -0.88 0.02", "neighbours": "1 B at 1.42 Å, 1 Be at 1.58 Å and 1 Al at 1.79 Å", "spin_on_each_atom": {"HSE06": 0.705, "DD-PBE0": 0.713, "r²SCAN": 0.658, "PBEsol": 0.549}, "spin_in_its_sphere_in_HSE06": {"s": 0.017, "p": 0.48}, "isotropic_a_MHz": {"HSE06": 10.6, "DD-PBE0": 10.6, "r²SCAN": 19.3, "PBEsol": 5.88}, "core's_part_of_a_in_HSE06_MHz": -17.5, "axial_b_MHz": {"HSE06": 17.4, "DD-PBE0": 17.6, "r²SCAN": 16.6, "PBEsol": 13.5}, "principal_values_in_HSE06_MHz": [45.4, -7.03, -6.71], "axis_of_b_in_HSE06": "0.81 -0.15 -0.57", "quadrupole_coupling_eQVzz/h_MHz": {"HSE06": 5.01, "DD-PBE0": 5.08, "r²SCAN": 4.64, "PBEsol": 3.76}, "η_in_HSE06": 0.21}, {"nucleus": "¹⁴N", "count": 1, "place_Å": "1.65 1.57 0.33", "from_the_nearest_atom_with_the_most_spin_Å": 2.73, "neighbours": "2 B at 1.44 to 1.45 Å and 1 Be at 1.58 Å", "spin_on_each_atom": {"HSE06": 0.436, "DD-PBE0": 0.458, "r²SCAN": 0.312, "PBEsol": 0.246}, "spin_in_its_sphere_in_HSE06": {"s": 0.01, "p": 0.296}, "isotropic_a_MHz": {"HSE06": 6.88, "DD-PBE0": 6.9, "r²SCAN": 8.57, "PBEsol": 2.25}, "core's_part_of_a_in_HSE06_MHz": -10.8, "axial_b_MHz": {"HSE06": 10.8, "DD-PBE0": 11.4, "r²SCAN": 7.74, "PBEsol": 5.83}, "principal_values_in_HSE06_MHz": [28.6, -4.01, -3.91], "axis_of_b_in_HSE06": "-0.10 0.27 0.96", "quadrupole_coupling_eQVzz/h_MHz": {"HSE06": 3.92, "DD-PBE0": 4.08, "r²SCAN": 3.03, "PBEsol": 2.63}, "η_in_HSE06": 0.64}, {"nucleus": "¹¹B", "count": 1, "place_Å": "0.41 2.30 0.19", "from_the_nearest_atom_with_the_most_spin_Å": 3.18, "neighbours": "3 N at 1.42 to 1.44 Å", "spin_on_each_atom": {"HSE06": -0.024, "DD-PBE0": -0.025, "r²SCAN": -0.015, "PBEsol": -0.002}, "spin_in_its_sphere_in_HSE06": {"s": -0.005, "p": -0.024}, "isotropic_a_MHz": {"HSE06": -11.1, "DD-PBE0": -11.6, "r²SCAN": -9.71, "PBEsol": -5.44}, "core's_part_of_a_in_HSE06_MHz": 2.06, "axial_b_MHz": {"HSE06": -1.83, "DD-PBE0": -1.9, "r²SCAN": -1.31, "PBEsol": -0.99}, "principal_values_in_HSE06_MHz": [-14.8, -10.4, -8.17], "axis_of_b_in_HSE06": "-0.14 -0.02 0.99", "quadrupole_coupling_eQVzz/h_MHz": {"HSE06": 3.72, "DD-PBE0": 3.73, "r²SCAN": 3.83, "PBEsol": 3.55}, "η_in_HSE06": 0.06}, {"nucleus": "¹¹B", "count": 1, "place_Å": "0.42 -2.29 0.20", "from_the_nearest_atom_with_the_most_spin_Å": 1.42, "neighbours": "3 N at 1.42 to 1.44 Å", "spin_on_each_atom": {"HSE06": 0.0, "DD-PBE0": 0.0, "r²SCAN": -0.005, "PBEsol": 0.006}, "spin_in_its_sphere_in_HSE06": {"s": -0.005, "p": -0.011}, "isotropic_a_MHz": {"HSE06": -11.7, "DD-PBE0": -11.8, "r²SCAN": -13.4, "PBEsol": -8.16}, "core's_part_of_a_in_HSE06_MHz": 0.97, "axial_b_MHz": {"HSE06": 1.95, "DD-PBE0": 1.97, "r²SCAN": 1.76, "PBEsol": 1.52}, "principal_values_in_HSE06_MHz": [-14.4, -12.9, -7.77], "axis_of_b_in_HSE06": "0.05 0.98 -0.18", "quadrupole_coupling_eQVzz/h_MHz": {"HSE06": 3.84, "DD-PBE0": 3.86, "r²SCAN": 3.89, "PBEsol": 3.58}, "η_in_HSE06": 0.11}, {"nucleus": "¹⁴N", "count": 1, "place_Å": "-0.82 1.63 -0.07", "from_the_nearest_atom_with_the_most_spin_Å": 2.83, "neighbours": "2 B at 1.42 to 1.44 Å and 1 Al at 1.78 Å", "spin_on_each_atom": {"HSE06": 0.207, "DD-PBE0": 0.208, "r²SCAN": 0.184, "PBEsol": 0.167}, "spin_in_its_sphere_in_HSE06": {"s": 0.005, "p": 0.144}, "isotropic_a_MHz": {"HSE06": 3.41, "DD-PBE0": 3.47, "r²SCAN": 4.84, "PBEsol": 1.49}, "core's_part_of_a_in_HSE06_MHz": -5.34, "axial_b_MHz": {"HSE06": 5.27, "DD-PBE0": 5.32, "r²SCAN": 4.68, "PBEsol": 4.1}, "principal_values_in_HSE06_MHz": [14.0, -2.02, -1.69], "axis_of_b_in_HSE06": "-0.06 -0.55 0.84", "quadrupole_coupling_eQVzz/h_MHz": {"HSE06": -2.01, "DD-PBE0": -2.03, "r²SCAN": -1.89, "PBEsol": -1.77}, "η_in_HSE06": 0.89}, {"nucleus": "¹⁴N", "count": 1, "place_Å": "3.00 -0.78 0.40", "from_the_nearest_atom_with_the_most_spin_Å": 2.54, "neighbours": "2 B at 1.42 Å and 1 Be at 1.55 Å", "spin_on_each_atom": {"HSE06": 0.133, "DD-PBE0": 0.128, "r²SCAN": 0.163, "PBEsol": 0.167}, "spin_in_its_sphere_in_HSE06": {"s": 0.006, "p": 0.098}, "isotropic_a_MHz": {"HSE06": 5.47, "DD-PBE0": 5.47, "r²SCAN": 7.61, "PBEsol": 4.5}, "core's_part_of_a_in_HSE06_MHz": -3.59, "axial_b_MHz": {"HSE06": 3.27, "DD-PBE0": 3.15, "r²SCAN": 3.88, "PBEsol": 3.83}, "principal_values_in_HSE06_MHz": [12.0, 2.68, 1.73], "axis_of_b_in_HSE06": "0.59 -0.25 0.77", "quadrupole_coupling_eQVzz/h_MHz": {"HSE06": -1.85, "DD-PBE0": -1.83, "r²SCAN": -2.02, "PBEsol": -1.94}, "η_in_HSE06": 0.64}], "agreement_between_methods": {"about": "Each is against HSE06. The overlap is 1 − Σ|s − s′|/Σ(|s| + |s′|) over all atoms, and is 1 where their spins are the same. The counts and the mean are over the shells above that have a principal value of 5 MHz or more in HSE06, and the mean is of the changes' sizes, in the principal value whose axis lies nearest to that of HSE06's largest. DD-PBE0 has nearly HSE06's share of exact exchange in this host, so their agreement is little test.", "DD-PBE0": {"overlap_of_the_atoms'_spins": 0.98, "shells_with_the_same_sign_of_a": "8 of 8", "same_strongest_shell": true, "mean_change_in_the_largest_principal_value_percent": 2}, "r²SCAN": {"overlap_of_the_atoms'_spins": 0.89, "shells_with_the_same_sign_of_a": "8 of 8", "same_strongest_shell": true, "mean_change_in_the_largest_principal_value_percent": 12}, "PBEsol": {"overlap_of_the_atoms'_spins": 0.81, "shells_with_the_same_sign_of_a": "8 of 8", "same_strongest_shell": true, "mean_change_in_the_largest_principal_value_percent": 30}}, "host_crystal": {"space_group": "P6_3/mmc", "primitive_cell_Å": ["2.5040 0.0000 0.0000", "-1.2520 2.1685 0.0000", "0.0000 0.0000 6.6610"], "supercell_matrix": [[-2, 3, -1], [-2, 3, 1], [5, 3, -1]], "nearest_image_Å": 12.8}, "run_times": ["a rough start in PBEsol or PBEsol+U, an HSE06 relaxation, and the couplings in HSE06 and then in the three other methods, in VASP (168 atoms): 4,418 s on 16 vCPUs (Intel Xeon)."]}